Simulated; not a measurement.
{"formula": "(C8H12N2)(C2H2O4)", "space_group": "P-1", "property": "electric field gradients and quadrupole couplings", "method": {"name": "r²SCAN+rVV10", "program": "dft", "known_error": "In our tests on 74 crystals, 83 quadrupole couplings of various elements lay typically 10% from the measured ones, and within 25% four times in five, though small ones can be far off."}, "notes": ["The gradients are for atoms at rest. Vzz is the tensor's principal value of largest size. A coupling is the size of eQVzz/h, for the isotope's tabulated quadrupole moment Q (Stone, IAEA, INDC(NDS)-0833, 2021). A site's number counts its element's sites in the structure's order.", "Our tests had no ²H, and no ¹⁴N in a molecule. Where water or a CH₃, NH₃ or NH₄ group turns, a measured coupling is an average, and can be far smaller.", "The remaining notes are on the crystal's structure and ground state.", "In a crystal of molecules, the gap in r²SCAN+rVV10 was typically 35 to 45% narrower than by G₀W₀ in our tests."], "caution": "The crystal's structure or ground state is in some doubt; see the notes after the results.", "structure": {"cell": {"a": 3.67, "b": 8.268, "c": 8.523, "alpha": 81.48, "beta": 78.39, "gamma": 85.69}, "sites": [["C", "2i", 0.025, 0.4468, 0.0801], ["C", "2i", 0.1451, 0.955, 0.353], ["C", "2i", 0.1864, 0.8526, 0.4954], ["C", "2i", 0.3004, 0.9054, 0.191], ["C", "2i", 0.3843, 0.6892, 0.4917], ["H", "2i", 0.0547, 0.772, 0.8045], ["H", "2i", 0.1957, 0.5993, 0.4757], ["H", "2i", 0.2125, 0.7849, 0.1797], ["H", "2i", 0.2164, -0.0046, 0.0968], ["H", "2i", 0.3824, 0.3106, 0.6104], ["H", "2i", 0.3956, 0.1041, 0.8304], ["H", "2i", 0.4828, 0.6479, 0.604], ["O", "2i", 0.0781, 0.7029, 0.9133], ["O", "2i", 0.1461, 0.5, 0.1838], ["N", "2i", 0.0394, 0.8997, 0.6392]], "relaxed_in": "r²SCAN+rVV10", "starting_structure": "a measured one from the Crystallography Open Database"}, "values": {"sites": {"C1": {"Vzz_1e21_V_per_m2": 3.47, "asymmetry": 0.69}, "C2": {"Vzz_1e21_V_per_m2": 2.7, "asymmetry": 0.71}, "C3": {"Vzz_1e21_V_per_m2": 2.71, "asymmetry": 0.71}, "C4": {"Vzz_1e21_V_per_m2": 1.0, "asymmetry": 0.65}, "C5": {"Vzz_1e21_V_per_m2": 0.9, "asymmetry": 0.57}, "H1": {"Vzz_1e21_V_per_m2": 1.84, "asymmetry": 0.14, "isotope": "2H", "quadrupole_coupling_size_MHz": 0.127, "highest_NQR_line_MHz": 0.1}, "H2": {"Vzz_1e21_V_per_m2": 2.79, "asymmetry": 0.05, "isotope": "2H", "quadrupole_coupling_size_MHz": 0.193, "highest_NQR_line_MHz": 0.147}, "H3": {"Vzz_1e21_V_per_m2": 2.62, "asymmetry": 0.03, "isotope": "2H", "quadrupole_coupling_size_MHz": 0.181, "highest_NQR_line_MHz": 0.137}, "H4": {"Vzz_1e21_V_per_m2": 2.84, "asymmetry": 0.04, "isotope": "2H", "quadrupole_coupling_size_MHz": 0.196, "highest_NQR_line_MHz": 0.149}, "H5": {"Vzz_1e21_V_per_m2": 2.78, "asymmetry": 0.04, "isotope": "2H", "quadrupole_coupling_size_MHz": 0.192, "highest_NQR_line_MHz": 0.146}, "H6": {"Vzz_1e21_V_per_m2": 2.8, "asymmetry": 0.04, "isotope": "2H", "quadrupole_coupling_size_MHz": 0.193, "highest_NQR_line_MHz": 0.147}, "H7": {"Vzz_1e21_V_per_m2": 2.72, "asymmetry": 0.05, "isotope": "2H", "quadrupole_coupling_size_MHz": 0.188, "highest_NQR_line_MHz": 0.143}, "O1": {"Vzz_1e21_V_per_m2": 12.1, "asymmetry": 0.07, "isotope": "17O", "quadrupole_coupling_size_MHz": 7.5, "highest_NQR_line_MHz": 2.25}, "O2": {"Vzz_1e21_V_per_m2": -15.2, "asymmetry": 0.04, "isotope": "17O", "quadrupole_coupling_size_MHz": 9.43, "highest_NQR_line_MHz": 2.83}, "N": {"Vzz_1e21_V_per_m2": -8.31, "asymmetry": 0.32, "Vzz_axis": "at 60° to its shortest bond (to C)", "isotope": "14N", "quadrupole_coupling_size_MHz": 4.11, "highest_NQR_line_MHz": 3.41}}}, "ground_state": {"method": "r²SCAN+rVV10", "program": "dft", "energy_above_hull_meV_per_atom": 154, "magnetic_order": "none"}, "notes_on_the_results": {"notes": ["By Löwdin's projections, N's p orbital along the axis of Vzz holds 1.55 electrons, and the two across it 1.17 each on average. These counts move charge from anions to cations, so they compare only between sites with like neighbours, and to about 0.03 electron. In our tests such counts followed large changes of a gradient, but not always those of about 10%.", "The remaining notes are on the crystal's structure and ground state.", "Its volume ends 6% smaller than in the measured structure from which it began. The calculation leaves out thermal and zero-point expansion.", "Another structure of this formula, in space group P2_1/c, made of separate C₅H₇O₂N molecules, lies 20 meV per atom below the crystal."]}, "run_times": {"this_property": ["r²SCAN+rVV10 single point with electric field gradients (30 atoms, 160 k-points): 11 s on 16 vCPUs (AMD EPYC).", "r²SCAN+rVV10 single point (30 atoms, 160 k-points): 15 s on 16 vCPUs (AMD EPYC).", "Together these used 6.9 vCPU-minutes."]}}